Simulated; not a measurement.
{"formula": "Ba2MgIn3Sn4", "space_group": "P-4m2", "property": "electric field gradients and quadrupole couplings", "method": {"name": "r²SCAN", "program": "dft", "known_error": "In our tests on 74 crystals, 83 quadrupole couplings of various elements lay typically 10% from the measured ones, and within 25% four times in five, though small ones can be far off."}, "notes": ["The gradients are for atoms at rest. Vzz is the tensor's principal value of largest size. A coupling is the size of eQVzz/h, for the isotope's tabulated quadrupole moment Q (Stone, IAEA, INDC(NDS)-0833, 2021). A site's number counts its element's sites in the structure's order.", "Spin–orbit coupling is left out, which can move the gradients at and beside In and Sn. In our tests it moved some heavy elements' by next to nothing, and Bi's in Bi₂Se₃ by over half.", "The remaining notes are on the crystal's structure and ground state.", "r²SCAN puts grey tin, the reference for Sn, about 0.1 eV per atom too far below white tin, the metal (against the real difference in Mehl et al., arXiv:2010.07168). So a metal's formation energy can be about 0.1 eV too high for each Sn atom, as our fit to measured intermetallics also finds, with a wide scatter. That changes its energy above the hull only where elemental Sn is a competing phase."], "caution": "Some of these results are doubtful; see the notes after them.", "values": {"sites": {"Ba": {"Vzz_1e21_V_per_m2": 0.62, "asymmetry": 0.98, "isotope": "137Ba", "quadrupole_coupling_size_MHz": 3.52, "highest_NQR_line_MHz": 2.02}, "Mg": {"Vzz_1e21_V_per_m2": -0.08, "asymmetry": 0.0, "isotope": "25Mg", "quadrupole_coupling_size_MHz": 0.373, "highest_NQR_line_MHz": 0.112}, "In1": {"Vzz_1e21_V_per_m2": -7.54, "asymmetry": 0.0, "Vzz_axis": "along c", "isotope": "115In", "quadrupole_coupling_size_MHz": 141, "highest_NQR_line_MHz": 23.4}, "In2": {"Vzz_1e21_V_per_m2": -4.09, "asymmetry": 0.1, "Vzz_axis": "along c (towards a neighbouring Sn)", "isotope": "115In", "quadrupole_coupling_size_MHz": 76.3, "highest_NQR_line_MHz": 12.7}, "Sn1": {"Vzz_1e21_V_per_m2": -15.6, "asymmetry": 0.0}, "Sn2": {"Vzz_1e21_V_per_m2": -16.1, "asymmetry": 0.0}, "Sn3": {"Vzz_1e21_V_per_m2": -12.6, "asymmetry": 0.48}}}, "structure": {"cell": {"a": 5.257, "c": 11.284}, "sites": [["Ba", "2g", 0, 0.5, 0.2542], ["Mg", "1a", 0, 0, 0], ["In", "1b", 0.5, 0.5, 0], ["In", "2g", 0, 0.5, 0.6229], ["Sn", "1c", 0.5, 0.5, 0.5], ["Sn", "1d", 0, 0, 0.5], ["Sn", "2g", 0, 0.5, 0.8751]], "relaxed_in": "r²SCAN", "starting_structure": "a calculated one from the Alexandria database"}, "ground_state": {"method": "r²SCAN", "program": "dft", "energy_above_hull_meV_per_atom": 33, "magnetic_order": "none"}, "notes_on_the_results": {"notes": ["By Löwdin's projections, In1's p orbital along the axis of Vzz holds 0.75 electrons, and the two across it 0.67 each on average; In2's p orbital along the axis of Vzz holds 0.71 electrons, and the two across it 0.69 each on average. These counts move charge from anions to cations, so they compare only between sites with like neighbours, and to about 0.03 electron. In our tests an imbalance of under 0.2 electron followed the gradient poorly.", "At Ba, Mg, Sn1, Sn2 and Sn3, a coarser mesh of k-points may change the gradient by up to a quarter, or by 0.04 × 10²¹ V/m² where it is small.", "Where the asymmetry is near 1, Vzz's sign and axis say little."]}, "run_times": {"this_property": ["r²SCAN single point with electric field gradients, 2 runs (10 atoms): 18 s (576 k-points) and 24 s (1,210 k-points) on 16 vCPUs (AMD EPYC).", "r²SCAN single point (10 atoms, 294 k-points): 44 s on 4 vCPUs (AMD EPYC).", "Together these used 14 vCPU-minutes."]}}